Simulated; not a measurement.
{"formula": "C10H6Cd2O10", "space_group": "C2/c", "property": "effective masses", "method": {"name": "r²SCAN+rVV10 without spin–orbit coupling or phonons, as the bare bands' conductivity masses, averaged over each edge's carriers at 300 K", "program": "The DFT code and BoltzTraP2 26.3.1"}, "notes": ["A carrier's mass is the harmonic mean over directions.", "The distance to the next band is the least at one k-point, among the states within 0.1 eV of the edge.", "A density-of-states mass gives the effective density of states at 300 K, and can lie under the conductivity mass where a band isn't parabolic.", "Coordinates of k are in the reciprocal axes of the conventional cell.", "The remaining notes are on the crystal's structure and ground state.", "The gap in r²SCAN+rVV10 is typically 20 to 30% too narrow, by our tests."], "caution": "Some of these results are doubtful; see the notes after them.", "structure": {"cell": {"a": 15.631, "b": 10.52, "c": 7.307, "beta": 112.14}, "sites": [["Cd", "8f", 0.19, 0.0862, 0.4654], ["H", "8f", 0.0301, 0.1509, 0.1223], ["H", "8f", 0.0752, 0.3976, 0.232], ["H", "8f", 0.121, 0.1799, 0.1007], ["C", "8f", 0.0426, 0.487, 0.2414], ["C", "8f", 0.0426, 0.2836, 0.7396], ["C", "8f", 0.0857, 0.3988, 0.7308], ["C", "8f", 0.0899, 0.1592, 0.7396], ["C", "8f", 0.1733, 0.4035, 0.6942], ["O", "8f", 0.0713, 0.0992, 0.5803], ["O", "8f", 0.0911, 0.1878, 0.1973], ["O", "8f", 0.1447, 0.1218, 0.9064], ["O", "8f", 0.1964, 0.3105, 0.6122], ["O", "8f", 0.2206, 0.4951, 0.2334]], "relaxed_in": "r²SCAN+rVV10", "starting_structure": "a measured one from the Crystallography Open Database"}, "values": {"electron_mass_mₑ": 3.7, "electron_masses_by_direction_mₑ": {"at 21° from [10−1]": 1.9, "at 21° from [101]": 6.8, "along b": 7.3}, "electron_density_of_states_mass_mₑ": 3.8, "effective_density_of_conduction_states_at_300_K_per_cm3": 1.8e+20, "conduction_bottom_at": "Γ", "distance_to_the_next_conduction_band_eV": 0.3, "hole_mass_mₑ": 25, "hole_masses_by_direction_mₑ": {"at 11° from c": 16, "along b": 26, "at 11° from the normal to the bc plane": 47}, "hole_density_of_states_mass_mₑ": 16, "effective_density_of_valence_states_at_300_K_per_cm3": 1.7e+21, "valence_top_at": "zone-boundary point k = (1, 0, 0)", "distance_to_the_next_valence_band_eV": 0.0}, "ground_state": {"method": "r²SCAN+rVV10", "program": "dft", "energy_above_hull_meV_per_atom": 136, "magnetic_order": "none"}, "notes_on_the_results": {"notes": ["HSE06 puts the valence top near k = (1, 0, −0.33), so the holes' masses may differ from these."], "on_the_method": {"known_error": "We have no test on bands as narrow as its electrons' and holes', whose masses depend strongly on the functional, and whose real carriers often hop as small polarons."}}, "run_times": {"this_property": ["r²SCAN+rVV10 single point with band energies, 6 runs (56 atoms, 24 k-points): from 9 s (bands at 1 k-point) to 1.8 min (bands at 320 k-points) on 16 vCPUs (AMD EPYC), summing to 5.2 min.", "BoltzTraP2, band interpolation and Boltzmann transport (56 atoms, 7 bands, 328 irreducible k-points): 4 s on 4 vCPUs (AMD EPYC).", "Together these used 83 vCPU-minutes."]}}